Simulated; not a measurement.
{"formula": "K8AuI3Br4", "space_group": "R-3m", "property": "relaxed structure and formation energy", "method": {"name": "r²SCAN+rVV10", "program": "our DFT code"}, "notes": ["A learned potential took the relaxation's first steps, and DFT finished it. No distortion of lower symmetry was looked for, except any that an order of spins or orbitals brings, so the crystal may be unstable against one.", "The values with spin–orbit coupling rest on a further run, with no atom moved. All the others leave it out. In our tests on six compounds, our DFT code and VASP differed by 0.01 eV per atom on average in the coupling's effect on the formation energy.", "The hull is built from a list of measured and predicted phases of these elements, in the same method. Most of those were relaxed by a learned potential and then loosely by DFT, which in a few left the potential's cell as it was.", "In our tests the cohesive energies of 22 transition metals missed by 0.4 eV per atom on average, and a compound carries its elements' errors in proportion.", "A label such as K1 counts that element's sites, in the structure's order.", "The formation energy is relative to bcc K, fcc Au, solid I₂ and solid Br₂.", "Our list of phases has no other structure of this formula, so none was compared.", "In our tests on compounds of Rh, Ir, Pd, Pt or Au with oxygen or a halogen, the gap in r²SCAN+rVV10 was typically 30 to 50% narrower than HSE06's, which may itself be too wide.", "With spin–orbit coupling a gap in r²SCAN+rVV10 is usually too narrow, so it needn't be nearer the real one than the gap without."], "caution": "Some of these results are doubtful; see the notes after them.", "values": {"formation_energy_eV_per_atom": -1.634, "energy_above_hull_meV_per_atom": 25, "cohesive_energy_eV_per_atom": 2.98, "band_gap_eV": 4.01, "density_g_per_cm3": 3.3, "volume_Å3_per_atom": 38.03, "magnetic_order": "none", "formation_energy_with_spin_orbit_eV_per_atom": -1.618, "band_gap_with_spin_orbit_eV": 3.9, "dimensions_of_bonding": 3, "is_polar": false, "nearest_neighbours_Å": {"K–Br": 3.28, "K–Au": 3.39, "K–I": 3.45}, "neighbours": {"K1": "3 Br at 3.28 Å and 3 I at 3.45 Å [KBr₃I₃ octahedron]", "K2": "3 Br (2 at 3.28 and 1 at 3.34 Å), 1 Au at 3.39 Å and 2 I at 3.45 Å", "Au": "6 K at 3.39 Å [octahedron, angles 87 to 93°]", "I": "6 K at 3.45 Å", "Br1": "6 K at 3.34 Å", "Br2": "6 K at 3.28 Å"}, "lowest_mixture_of_other_formulas": [{"formula": "KBr", "space_group": "Fm-3m", "share_of_atoms": 0.5, "formation_energy_eV_per_atom": -1.979, "structure_is_from": "the Materials Project"}, {"formula": "KI", "space_group": "Fm-3m", "share_of_atoms": 0.375, "formation_energy_eV_per_atom": -1.693, "structure_is_from": "the Materials Project"}, {"formula": "K3Au2", "space_group": "C2/c", "share_of_atoms": 0.062, "formation_energy_eV_per_atom": -0.233, "structure_is_from": "our own calculations"}, {"formula": "K2Au3", "space_group": "Immm", "share_of_atoms": 0.062, "formation_energy_eV_per_atom": -0.31, "structure_is_from": "the Materials Project"}], "energy_above_that_mixture_meV_per_atom": 25}, "structure": {"cell": {"a": 9.493, "c": 23.388}, "sites": [["K", "6c", 0, 0, 0.2438], ["K", "18h", 0.1638, 0.8362, 0.0879], ["Au", "3a", 0, 0, 0], ["I", "9e", 0.5, 0, 0], ["Br", "3b", 0, 0, 0.5], ["Br", "9d", 0.5, 0, 0.5]], "relaxed_in": "r²SCAN+rVV10", "before_relaxation": {"source": "a calculated one from the Alexandria database", "space_group": "R-3m", "cell": {"a": 9.72, "c": 23.983}, "sites": [["K", "6c", 0, 0, 0.2443], ["K", "18h", 0.1646, 0.8354, 0.0879], ["Au", "3a", 0, 0, 0], ["I", "9e", 0.5, 0, 0], ["Br", "3b", 0, 0, 0.5], ["Br", "9d", 0.5, 0, 0.5]]}}, "notes_on_the_results": {"notes": ["No moments survive from a start with parallel spins.", "Whether the band gap is direct is left open, since the calculated cell is nearly 4 copies of a smaller one, whose bands it folds together."], "on_the_method": {"known_error": "On compounds with a large volume per atom in our tests, it missed measured formation enthalpies by 0.06 eV per atom and volumes by 1.7% on average. Its competing phases and elements may have used any of our builds. Put on one zero, their energies agreed within 0.13 meV per atom in nine of ten, but about one magnetic run in fifty ended in another state."}}, "run_times": {"relaxation_and_ground_state": ["The learned potential PET-MAD, first guess at the structure, which DFT may not use (16 atoms): 9 s on 4 vCPUs (AMD EPYC).", "Our DFT code, r²SCAN+rVV10 single point, 2 runs (16 atoms, 16 k-points): 16 s and 31 s (spin-polarised) on 4 vCPUs (Intel Xeon).", "Our DFT code, r²SCAN+rVV10 relaxation, 2 runs (16 atoms): 9 s (4×4×4 k-mesh, 2 steps) and 15 s (16 k-points, 5 steps) on 16 vCPUs (Intel Xeon).", "Our DFT code, r²SCAN+rVV10 single point with band energies, 2 runs (16 atoms, 16 k-points): 8 s (bands at 28 k-points) and 24 s (bands at 27 k-points) on 16 vCPUs (Intel Xeon).", "Our DFT code, r²SCAN+rVV10+SOC single point with band energies, 2 runs (16 atoms, 16 k-points): 19 s (bands at 8 k-points) and 19 s (with a search for the band edges over many further k-points) on 16 vCPUs (Intel Xeon).", "Together these used 29 vCPU-minutes."]}}